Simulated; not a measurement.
{"formula": "NaLi2Sb", "space_group": "Fm-3m", "property": "spin–orbit splittings at the band edges", "method": {"name": "r²SCAN with spin–orbit coupling", "program": "dft", "known_error": "In our tests on 11 semiconductors with no atom heavier than tellurium, r²SCAN's split-off energies were typically 5% under the measured ones (in Carrier and Wei, arXiv:cond-mat/0403409), while its gaps are usually too narrow, and its spin splittings have had only one test against measurement (Sakano et al., arXiv:1205.3005)."}, "notes": ["The bands, and so the gap, were made self-consistent with spin–orbit coupling, with no atom moved.", "The crystal has an inversion, which with time reversal keeps every level twofold, so no band's spins are split.", "The remaining notes are on the crystal's structure and ground state.", "With spin–orbit coupling a gap in r²SCAN is usually too narrow, so it needn't be nearer the real one than the gap without."], "caution": "The crystal's structure or ground state is in some doubt; see the notes after the results.", "values": {"r²SCAN_gap_without_the_coupling_eV": 1.19, "r²SCAN_gap_with_the_coupling_eV": 1.0, "valence_top_at": "Γ", "conduction_bottom_at": "X", "valence_split_off_energy_eV": 0.62, "valence_spin_splitting_meV": 0, "valence_spin_splitting_coefficient_α_eV_Å": 0, "conduction_spin_splitting_meV": 0, "conduction_spin_splitting_coefficient_α_eV_Å": 0}, "structure": {"cell": {"a": 6.809}, "sites": [["Na", "4a", 0, 0, 0], ["Li", "8c", 0.25, 0.25, 0.25], ["Sb", "4b", 0.5, 0.5, 0.5]], "relaxed_in": "r²SCAN", "starting_structure": "a calculated one from the Materials Project"}, "ground_state": {"method": "r²SCAN", "program": "dft", "energy_above_hull_meV_per_atom": 0, "magnetic_order": "none"}, "notes_on_the_results": {"notes": ["Without the coupling, the valence edge at Γ is a threefold level. With it, the edge there is fourfold, counting spins, and a twofold level lies 616 meV lower, which is the split-off energy.", "Without the coupling, the conduction edge isn't a threefold level that lies clear of the other bands, so it gets no split-off energy.", "The remaining notes are on the crystal's structure and ground state.", "Without spin–orbit coupling, a narrow gap in r²SCAN of a compound of Sb, Te, Hg or Tl can be too wide as well as too narrow."]}, "run_times": {"this_property": ["r²SCAN+SOC single point with band energies (4 atoms, 5×5×5 k-mesh, with a search for the band edges over many further k-points): 5 s on 4 vCPUs (AMD EPYC)."]}}